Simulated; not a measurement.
{"material": "amorphous Si₄₂Al₂₃Ba₂₃Sr₁₂ oxynitride with 44% N", "nominal_atomic_percent": {"Al": 10.19, "Ba": 10.19, "N": 24.52, "O": 31.2, "Si": 18.6, "Sr": 5.31}, "how_its_cells_were_made": "The learned potential PET-MAD-S 1.6 cooled 6 melts of about 98 atoms (starting temperature 3500 to 4500 K) at 78 to 99 K/ps, with its pressure corrected to DFT's, to 45% of their starting temperature, and then to 300 K in a few ps. VASP, in r²SCAN+rVV10 without spin, then relaxed each glass's atoms and volume at 0 K. Springs kept the hot anions from pairing. So fast a quench leaves more disorder than a real glass has, and the composition may really crystallise or unmix.", "cell": "Number 2 of 6. One cell's values scatter about the glass's.", "atoms_in_the_cell": {"Al": 10, "Ba": 10, "N": 24, "O": 31, "Si": 18, "Sr": 6}, "structure": {"method": "A learned potential's quench, last relaxed in r²SCAN+rVV10 by our DFT code.", "cubic_cell_side_angstrom": 11.397, "positions_angstrom": {"Al": [[1.91, 6.66, 9.39], [3.64, 2.31, 2.05], [7.89, 2.71, 9.35], [1.32, 9.65, 10.29], [9.33, 4.96, 9.65], [6.75, 0.46, 9.98], [1.1, 0.0, 7.42], [10.13, 0.71, 7.69], [4.63, 8.22, 5.34], [3.59, 4.12, 8.56]], "Ba": [[1.25, 9.53, 4.73], [9.39, 1.19, 4.11], [0.52, 3.91, 7.84], [0.56, 3.03, 1.55], [11.3, 7.6, 1.34], [8.79, 8.65, 4.4], [8.26, 4.51, 1.91], [7.4, 7.82, 0.15], [4.34, 11.01, 7.56], [2.99, 2.44, 5.49]], "N": [[0.69, 7.85, 10.12], [2.42, 0.97, 1.72], [9.98, 0.31, 9.5], [7.06, 2.05, 10.92], [7.7, 4.5, 8.88], [7.53, 6.96, 2.67], [0.72, 10.32, 0.57], [6.45, 4.85, 0.08], [4.6, 7.76, 3.27], [4.45, 7.82, 7.27], [7.38, 10.48, 6.37], [10.73, 7.92, 6.3], [9.69, 3.07, 9.92], [6.25, 1.14, 5.47], [9.68, 6.38, 10.91], [5.08, 9.28, 9.43], [6.12, 6.73, 9.23], [4.53, 2.64, 0.56], [10.87, 10.6, 6.84], [9.8, 8.86, 8.96], [6.9, 1.29, 8.36], [5.08, 3.98, 9.55], [9.5, 9.75, 0.28], [10.35, 6.06, 8.41]], "O": [[4.94, 9.97, 5.18], [7.06, 10.6, 3.57], [3.5, 7.19, 9.89], [2.78, 3.81, 2.38], [10.34, 3.54, 3.65], [1.78, 6.84, 7.66], [2.99, 10.23, 11.15], [7.28, 2.46, 3.27], [10.23, 1.02, 0.73], [4.82, 8.86, 0.82], [2.69, 7.15, 1.5], [10.51, 10.54, 2.76], [1.72, 10.66, 8.89], [5.34, 11.29, 11.0], [4.73, 1.82, 3.4], [0.66, 2.04, 10.56], [0.26, 1.54, 7.45], [1.16, 4.17, 5.06], [8.89, 1.42, 6.65], [8.36, 6.81, 6.59], [6.2, 7.35, 5.11], [3.02, 2.54, 8.06], [2.26, 4.9, 9.6], [2.25, 11.3, 6.13], [10.29, 5.2, 5.79], [7.68, 10.32, 9.84], [2.78, 9.65, 2.34], [3.69, 5.17, 7.05], [5.57, 3.79, 4.99], [0.07, 5.93, 3.4], [2.98, 7.37, 5.35]], "Si": [[7.36, 0.78, 6.83], [11.14, 4.71, 4.45], [3.17, 6.74, 6.88], [10.49, 7.28, 9.67], [6.38, 5.15, 9.75], [10.55, 10.78, 1.13], [6.0, 2.42, 4.3], [2.19, 10.81, 1.27], [4.6, 9.84, 10.89], [5.79, 3.22, 11.06], [9.31, 10.23, 10.07], [10.52, 9.1, 7.41], [10.49, 1.66, 10.48], [6.16, 7.23, 3.48], [3.71, 8.32, 1.95], [9.93, 6.47, 6.79], [4.76, 7.69, 8.99], [6.36, 10.82, 5.01]], "Sr": [[6.33, 0.77, 1.69], [3.79, 5.22, 0.28], [2.91, 1.47, 10.32], [6.45, 5.28, 6.71], [7.32, 8.59, 7.96], [2.57, 5.72, 3.66]]}}, "density": {"method": "The volume that VASP's r²SCAN+rVV10 gave after the learned potential's quench.", "known_error": "It was 4% from the measured density (root mean square) in 45 oxide glasses and dense films.", "g_per_cm3": 3.93}, "thermal_conductivity": {"method": "Calculated by the harmonic theory of Allen and Feldman, in r²SCAN+rVV10 without spin, by our plane-wave PAW DFT code. That relaxed the cell's atoms again at its volume, to 0.003 eV/Å, and found its force constants by perturbation theory, at 500 eV and Γ. They were interpolated to 4×4×4 wavevectors, with the long-ranged forces of the Born charges. A mode's diffusivity sums its couplings to the others by the heat flux, and we gave that sum's delta function a Gaussian's standard deviation of 1.3 meV, which is four spacings of the lower half of the modes. The modes have Bose–Einstein statistics, and the structure is frozen at every temperature. Anharmonicity, the long free paths of sound waves, any electrons' heat and a film's interfaces are left out.", "known_error": "It usually reads low, and it failed its check on films. For about 55 bulk oxide glasses at room temperature, it gave a median 0.8 of the measured value, and 0.65 to 1.1 for eight in ten. About a quarter of those were measured as diffusivities, which we multiplied by our own heat capacities. For 19 oxide and nitride films the median was 0.8 too, but that range was 0.5 to 1.6, and it predicted the changes between one laboratory's films no better than assuming none. In–Zn and In–Ga–Zn oxides read 0.45 to 0.75, and no oxide of Hf or Zr could be checked. Other temperatures are nearly unchecked, and the cold values can be much lower still, as Si₃N₄'s was at 100 K.", "at_300_k_w_per_m_k": 0.604, "along_x_y_and_z_at_300_k_w_per_m_k": [0.604, 0.682, 0.526], "by_temperature_w_per_m_k": {"100 K": 0.313, "150 K": 0.425, "200 K": 0.505, "250 K": 0.562, "300 K": 0.604, "400 K": 0.659, "500 K": 0.692, "600 K": 0.712}}, "dielectric_response": {"method": "Perturbation theory in r²SCAN+rVV10 by our DFT code, on a shifted 2×2×2 mesh, with the ions' part from the harmonic modes at Γ. One soft mode can dominate that part in a cell.", "known_error": "These weren't themselves checked against measurements. In 356 oxide cells both constants were a median 2% above those of a method in VASP, whose static constant erred by about 25% against measured oxides. That one was 1.6 to 1.8 times too high for five of nine films with much La or Zr, and only 0.4 to 0.6 of the four highest measured constants, those of Nb₂O₅, SrTa₂O₆, LaLuO₃ and a bismuth borate.", "electronic_dielectric_constant": 3.43, "static_dielectric_constant": 11.3, "mean_born_charges_e": {"Al": 2.55, "Ba": 2.66, "N": -2.31, "O": -2.03, "Si": 2.87, "Sr": 2.45}}, "run_times": ["r²SCAN+rVV10 relaxation, perturbation theory with a field and Allen–Feldman sums in our DFT code (99 atoms): 565 s on 16 vCPUs (AMD EPYC)."]}